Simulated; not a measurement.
{"formula": "Cs2SiTeSe2", "space_group": "C2/m", "property": "Bader charges", "method": {"name": "r²SCAN+rVV10, with Bader's analysis of the density", "program": "our DFT code", "known_error": "In our tests on over 100 crystals, our DFT code's and VASP's mean charges of an element differed by 0.01 e in the median, and by about 0.3 e at most, in perchlorates, where our DFT code's match a calculation with all the electrons."}, "notes": ["Sites are numbered by element in the order of the structure's list, and are given only where an element's atoms differ by 0.05 e or more.", "A Bader charge is not an oxidation state: in a salt it's usually smaller, and in an alloy it also counts how the atoms share the space.", "Our own script averages the atoms' charges, and gives any maximum of the density on a bond between two like atoms of a non-metal or metalloid to those atoms.", "The values leave out spin–orbit coupling.", "The remaining notes are on the crystal's structure and ground state.", "The gap in r²SCAN+rVV10 is typically 20 to 30% too narrow, by our tests."], "values": {"mean_charges_e": {"Cs": 0.79, "Si": 1.82, "Te": -0.9, "Se": -1.26}, "charges_of_unlike_sites_e": {"Se1": -1.21, "Se2": -1.3}, "mean_basin_volumes_Å3": {"Cs": 40.5, "Si": 11.1, "Te": 54.0, "Se": 42.5}}, "structure": {"cell": {"a": 14.291, "b": 7.519, "c": 10.442, "beta": 124.45}, "sites": [["Cs", "4i", 0.0743, 0, 0.3574], ["Cs", "4i", 0.2792, 0, 0.1626], ["Si", "4i", 0.3882, 0, 0.8255], ["Te", "4i", 0.3992, 0, 0.5991], ["Se", "4g", 0, 0.2696, 0], ["Se", "4i", 0.2152, 0, 0.7749]], "relaxed_in": "r²SCAN+rVV10", "starting_structure": "a calculated one from the Open Quantum Materials Database"}, "ground_state": {"method": "r²SCAN+rVV10", "program": "our DFT code", "energy_above_hull_meV_per_atom": 0, "magnetic_order": "none"}, "run_times": {"this_property": ["Our DFT code, r²SCAN+rVV10 single point with Bader charges (12 atoms, 96 k-points): 20 s on 16 vCPUs (Intel Xeon)."]}}